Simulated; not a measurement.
{"formula": "MgAgZn3", "space_group": "P2_1/m", "property": "optical response and colour of a metal", "method": {"name": "r²SCAN", "program": "dft", "known_error": "In our tests on 21 metals, its reflectance near 633 nm missed the measured one by 4 percentage points in the median, but by 19 to 28 in copper, TiN and AuAl₂, and in an earlier test by 38 in VN."}, "notes": ["The spectrum is that of independent particles, without local fields or spin–orbit coupling. The free electrons' damping isn't calculated, but taken as 0.1 eV. The transitions between bands are smeared by 0.1 eV, and their lifetimes, which would smooth peaks and dips, are left out.", "A reflectance is a flat surface's at normal incidence, and the colour is that of its mirror reflection in daylight. They and ε are means over polarisations. The film is free-standing and has that mean ε, and the sunlight is AM1.5G. The sphere is far smaller than the wavelength, and a value for a range is a mean over photon energy. The dip is the lowest clear local minimum from 390 to 750 nm, and its place is only rough.", "r²SCAN puts the filled d bands of Ag too high, so any transitions from them begin too low, in a true metal by some tenths of an eV.", "The lowest plasmon is taken as the first energy at which ε₁ rises through zero with an ε₂ under 2, or under 5 if that zero is sharp. The strongest peak of energy loss can lie far higher. Over 8 eV ε₁ often grazes zero, so the plasmon can be many eV wide, and another zero could have counted. Its energy hasn't been tested against measurement."], "values": {"unscreened_plasma_energy_of_free_electrons_eV": 6.29, "least_unscreened_plasma_energy_over_polarisations_eV": 5.35, "polarisation_of_plasmon_and_onset": "in the direction in which the crystal conducts best", "lowest_plasmon_eV": 10.98, "interband_onset_eV": null, "reflectance_percent": {"450 nm": 74, "550 nm": 72, "633 nm": 72, "650 nm": 72}, "permittivity_at_633_nm": {"ε1": -17, "ε2": 25}, "dip_in_reflectance": {"wavelength_nm": 600, "reflectance_percent": 71}, "interband_ε2": {"0.5 eV": 108, "0.75 eV": 70, "1 eV": 47, "1.25 eV": 42, "1.5 eV": 33, "2 eV": 24, "3 eV": 11, "5 eV": 2.3}, "plasmonic_quality_−ε1/ε2_at_633_nm": 0.69, "colour_CIELAB": {"L*": 88, "a*": -1, "b*": -1, "C*": 2}, "sunlight_absorbed_by_an_opaque_piece_percent": 24, "daylight_through_a_10_nm_film_percent": 15, "width_of_hyperbolic_range_eV": 0.0, "absorption_of_a_small_sphere_in_water_um2_per_um3": {"400 to 700 nm": 9.5, "700 to 1350 nm": 2.9}, "mean_interband_ε2_from_800_to_2500_nm": 56}, "structure": {"cell": {"a": 5.093, "b": 5.063, "c": 6.354, "beta": 94.61}, "sites": [["Mg", "2e", 0.1159, 0.25, 0.3488], ["Ag", "2e", 0.9012, 0.25, 0.8979], ["Zn", "2e", 0.6203, 0.25, 0.5352], ["Zn", "4f", 0.3651, 0.0046, 0.8124]], "relaxed_in": "r²SCAN", "starting_structure": "a calculated one from the Alexandria database"}, "ground_state": {"method": "r²SCAN", "program": "dft", "energy_above_hull_meV_per_atom": 56, "magnetic_order": "none"}, "notes_on_the_results": {"notes": ["The free electrons' plasma energy is 6.29 eV (6.8 at 11° from c, 6.6 along b and 5.3 at 16° from a). The plasmon is given for light polarised in the direction in which the crystal conducts best. With the transitions between bands, the lowest plasmon lies at 10.98 eV, where that polarisation's ε₁ rises through zero and ε₂, with the free electrons' part, is 0.92.", "For light polarised in the direction in which the crystal conducts best, the ε₂ of the transitions between bands is already over 1 at 0.3 eV, the lowest energy that is looked at, so no onset is given. A clear window, in which it stays under 1 just above the plasmon, is looked for only where the plasmon lies under 5 eV.", "At 633 nm, by axis, ε is −25 + 24i along c, −16 + 23i along b and −11 + 27i perpendicular to the bc plane. Depending on the polarisation, the reflectance runs from 67 to 78%, a contrast of 11 points.", "The absorption of a small sphere of it in water has no strong, clear peak between 0.5 and 5 eV, but rises to 190 μm² per μm³ by 5 eV. The sphere's plasmon needs ε₁ near −3.5 and a small ε₂."]}, "run_times": {"this_property": ["r²SCAN single point with independent-particle optics (10 atoms, 360 k-points, 180-point k-mesh for the optics, 117 bands, k·p interpolation between the k-points): 1.8 min on 4 vCPUs (AMD EPYC)."]}}